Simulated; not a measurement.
{"formula": "SrV3O7", "space_group": "Pmmn", "property": "magnetic ground state among collinear orders", "method": {"name": "r²SCAN+U (U = 1 eV on V)", "program": "dft", "known_error": "On oxides and halides with a U in our tests, it told rightly whether a magnet has a net moment or is an antiferromagnet in 158 of 184, missed measured ordered moments by 0.3 μB on average, and gave an order to 10 of 11 that really have none."}, "notes": ["The moments are spins alone, and a site's is that within a sphere whose radius is about 0.4 of its atom's shortest bond.", "A label such as V1 counts that element's sites, in the structure's order.", "A U can give moments to a compound with one d electron that really has none, as it does the metal SrVO₃, and VO₂, whose ions really pair."], "caution": "Some of these results are doubtful; see the notes after them.", "structure": {"origin_choice": 2, "cell": {"a": 5.271, "b": 10.495, "c": 5.4}, "sites": [["Sr", "2a", 0.25, 0.25, 0.1446], ["V", "2b", 0.25, 0.75, 0.4094], ["V", "4e", 0.25, 0.0167, 0.622], ["O", "2b", 0.25, 0.75, 0.1084], ["O", "4e", 0.25, 0.049, 0.9143], ["O", "8g", 0.0132, 0.6205, 0.5385]], "relaxed_in": "r²SCAN+U (U = 1 eV on V)", "starting_structure": "a measured one from the Crystallography Open Database"}, "values": {"magnetic_order": "antiferromagnetic", "kind_of_order_is_decided_in_this_method": true, "net_moment_μB_per_formula_unit": 0.0, "site_moments_μB": {"V1": [0.71, -0.71], "V2": [0.69, -0.69], "O1": [0.09, -0.09], "O2": [0.09, -0.09]}, "list_of_orders": [{"order": "spins opposed in all of the V2–V2 pairs at 2.98 Å, all of the V1–V2 pairs at 3.60 Å, none of the V2–V2 pairs at 4.88 Å and all of the V1–V2 pairs at 5.09 Å", "energy_meV_per_magnetic_atom": -2.1}, {"order": "the ground state's order (spins opposed in all of the V2–V2 pairs at 2.98 Å, all of the V1–V2 pairs at 3.60 Å, 2/3 of the V2–V2 pairs at 4.88 Å and none of the V1–V2 pairs at 5.09 Å)", "energy_meV_per_magnetic_atom": -2.1}, {"order": "spins opposed in half of the V2–V2 pairs at 2.98 Å, half of the V1–V2 pairs at 3.60 Å, 2/3 of the V2–V2 pairs at 4.88 Å and all of the V1–V2 pairs at 5.09 Å", "energy_meV_per_magnetic_atom": -2.1}, {"order": "parallel spins", "energy_meV_per_magnetic_atom": 0}]}, "ground_state": {"method": "r²SCAN+U", "program": "dft", "energy_above_hull_meV_per_atom": 10}, "notes_on_the_results": {"notes": ["By their coarse meshes of k-points, the list's energies can be several meV off.", "Spins are opposed in all of the V2–V2 pairs at 2.97 Å and in none of the V1–V2 pairs at 3.03 Å. The spins form alternating (100) layers, 2.6 Å apart.", "This is the lowest state found from 27 collinear starts. The list's distances and energies, per V, are from rougher runs with fewer k-points, on the structure relaxed from parallel spins. With the two compared states relaxed and with the full k-points, this state lies 3.3 meV per V below parallel spins. The list leaves out further states, from −2.1 up.", "The electrons with a U may settle in several states, and this is the lowest that a search found in this cell."]}}